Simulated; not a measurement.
{"formula": "NaAgFeF6", "space_group": "P4_2nm", "property": "magnetic ground state among collinear orders", "method": {"name": "r²SCAN+U (U = 2.5 eV on Fe)", "program": "dft", "known_error": "On oxides and halides with a U in our tests, it told rightly whether a magnet has a net moment or is an antiferromagnet in 158 of 184, missed measured ordered moments by 0.3 μB on average, and gave an order to 10 of 11 that really have none. Its competing phases and elements may have used any of our builds. Put on one zero, their energies agreed within 0.13 meV per atom in nine of ten, but about one magnetic run in fifty ended in another state."}, "notes": ["The moments are spins alone, and a site's is that within a sphere whose radius is about 0.4 of its atom's shortest bond.", "A label such as F1 counts that element's sites, in the structure's order."], "caution": "Some of these results are doubtful; see the notes after them.", "structure": {"cell": {"a": 4.875, "c": 10.086}, "sites": [["Na", "2a", 0, 0, 0], ["Ag", "2a", 0, 0, 0.329], ["Fe", "2a", 0, 0, 0.6636], ["F", "4c", 0.1855, 0.1855, 0.5221], ["F", "4c", 0.1955, 0.1955, 0.8114], ["F", "4c", 0.2244, 0.2244, 0.1671]], "relaxed_in": "r²SCAN+U (U = 2.5 eV on Fe)", "starting_structure": "a calculated one from the Alexandria database"}, "values": {"magnetic_order": "ferrimagnetic", "kind_of_order_is_decided_in_this_method": true, "net_moment_μB_per_formula_unit": 4.0, "magnetisation_T": 0.39, "site_moments_μB": {"Ag": -0.56, "Fe": 4.02, "F1": 0.07, "F2": -0.04, "F3": 0.06}, "list_of_orders": [{"order": "the ground state's order (spins opposed in all of the Ag–Fe pairs at 3.39 Å, all at 3.83 Å and none of the Ag–Ag pairs at 4.87 Å)", "energy_meV_per_magnetic_atom": -72}, {"order": "spins opposed in half of the Ag–Fe pairs at 3.39 Å, all at 3.83 Å and none of the Ag–Ag pairs at 4.87 Å", "energy_meV_per_magnetic_atom": -68}, {"order": "spins opposed in none of the Ag–Fe pairs at 3.39 Å, all at 3.83 Å and none of the Ag–Ag pairs at 4.87 Å", "energy_meV_per_magnetic_atom": -64}, {"order": "parallel spins", "energy_meV_per_magnetic_atom": 0}]}, "ground_state": {"method": "r²SCAN+U", "program": "dft", "energy_above_hull_meV_per_atom": 29}, "notes_on_the_results": {"notes": ["By their coarse meshes of k-points, the list's energies can be several meV off.", "Spins are opposed in all of the Ag–Fe pairs at 3.37 Å and in all at 3.83 Å.", "This is the lowest state found from 15 collinear starts. The list's distances and energies, per Ag or Fe atom, are from rougher runs with fewer k-points, on the structure relaxed from parallel spins. With the two compared states relaxed and with the full k-points, this state lies 79 meV per Ag or Fe atom below parallel spins. The list leaves out further states, from −55 up.", "The electrons with a U may settle in several states, and this is the lowest that a search found in this cell.", "The crystal has moments on Ag, which has no U, and in our tests on such compounds the gap in r²SCAN+U was typically a third of HSE06's."]}}